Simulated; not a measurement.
{"material": "amorphous SiO₂/largely crystalline HfO₂ with an oxide layer of Ra", "family": "dipole layers between amorphous silica and largely crystalline hafnia", "design": {"dopant": "Ra", "codopant": null, "share": 50}, "added_cations_1e14_per_cm2": {"Ra": 7.26}, "method": "Learned potentials made this structure. NEP89 quenched the two films, and PET-MAD relaxed them, and then, with every mass set to 25 u, melted the middle of the stack at 5000 K, held it at 3200 K for 4.5 ps, cooled it to 1400 K in 9 ps and then to 100 K, and relaxed it. r²SCAN at 500 eV (PAW, Γ point, dipole correction) then relaxed it for up to 12 steps, towards 0.12 eV/Å. Atoms tagged 0 stayed where the potentials put them, and those tagged 2 moved as one body. The undoped stacks' and crystalline oxides' values were calculated beforehand in the DFT code, with the same PAW files. A threshold shift is the vacuum step of a blank, which is the same stack with a layer of HfO₂, less this stack's.", "check_against_measurements": "This method missed its check: for six elements, differences between mean shifts were 0.32 V off, where 0.25 was allowed and predicting no change gives 0.44. That supports a large change's direction, and not its size. The other quantities are unchecked. No measured shift was compared for Ra.", "limits": "There is no silicon channel, gate metal or fixed charge, and the layer was put at the interface by hand. The potentials have no explicit long-range electrostatics. PET-MAD's energies favour large dipoles more than r²SCAN's do, so it probably exaggerates differences between layers. The slab's free faces can set its gap. The melt's height is fixed by an assumed volume for each oxide, which the added thickness mostly repeats.", "note": "This is one small glass. Its step scatters from glass to glass by 0.6 to 1.2 V, depending on the layer, so only the mean of many is a prediction. A state's shares are as the DFT code divides it among the atoms, and another division would give other shares.", "zero_of_the_shifts": "The blank only adds HfO₂ to HfO₂, which should shift nothing, yet its vacuum step lies 0.26 ± 0.05 V from that of the stack with no layer, for an unknown cause. So the zero of these shifts is unsure by about that much, and those from the blank were mostly more negative than the measured ones.", "threshold_shift_of_all_cells_V": {"mean": -1.057, "standard_error": 0.083, "cells": 127, "mean_from_the_stack_with_no_layer": -0.793}, "r2SCAN": {"vacuum_step_hafnia_less_silica_eV": -1.165, "slab_gap_eV": 3.985, "highest_filled_state_shares": {"O": 0.95, "Si": 0.03, "Hf": 0.0, "Ra": 0.02}, "lowest_empty_state_shares": {"O": 0.6, "Si": 0.03, "Hf": 0.09, "Ra": 0.28}, "threshold_shift_V": -0.475, "largest_force_left_eV_per_angstrom": 0.375, "dopants": {"Ra": {"effective_coordination_number": 6.25, "oxygen_bond_angstrom": 2.812, "share_of_its_oxygens_on_Si": 0.26, "share_of_its_oxygens_on_Hf": 0.85}}, "Si_O_Si_bridges": 43, "oxygens_on_one_Si": 10, "O_O_bonds": 0}, "HSE06_on_that_structure": {"vacuum_step_hafnia_less_silica_eV": -1.285, "slab_gap_eV": 4.885}, "structure_from_the_learned_potentials": {"cell_angstrom": [10.5, 10.5, 30.0], "elements": "O O Si O Si O Si O O O O Si O Si O O Si O O O O O O Si O O O O Si O O O Si Si Si O O Si O O Si O Si O O Si Si O O Si O Si Si O Si Si O O O O O O O O O O O Si O O Si Si O O Hf Hf O O O Hf Hf O O O O Hf Hf O Hf O Hf Hf O O O O O O O Hf Hf O O O O O O O O O Hf Hf O O O Hf Hf O O Hf O Hf O O O O Hf O Hf Hf O Hf Hf O O O O O Hf O Hf O O O O Ra O Ra O Ra Ra Ra O Ra O O O Ra O Ra", "tags": "0000110011101101010100000011000010000101101100111010111101000110010010101112212211121221222121112122111121111221121212222122211122211222121212211111111111111111", "positions_angstrom": [[2.664, 7.051, 7.392], [5.564, 3.476, 7.864], [6.219, 0.589, 6.894], [2.446, 10.055, 8.804], [4.31, 4.786, 12.413], [7.234, 10.067, 10.107], [6.163, 3.412, 6.363], [1.375, 8.033, 5.359], [7.094, 0.013, 12.729], [6.721, 6.688, 9.926], [10.16, 7.591, 12.346], [8.824, 4.387, 7.181], [5.3, 5.915, 11.839], [4.267, 2.142, 11.482], [7.292, 1.156, 8.006], [0.827, 5.87, 10.773], [5.41, 6.345, 5.87], [4.104, 7.088, 9.769], [6.736, 7.254, 5.56], [9.786, 10.471, 9.321], [0.376, 8.959, 7.611], [8.032, 5.595, 7.861], [9.531, 3.603, 8.421], [0.558, 3.048, 8.443], [3.46, 4.846, 8.442], [6.916, 9.828, 6.159], [2.227, 2.439, 14.29], [5.065, 0.76, 11.315], [0.179, 8.973, 6.012], [4.008, 6.889, 5.176], [3.392, 2.081, 8.464], [5.607, 4.732, 5.546], [1.437, 4.423, 11.062], [7.649, 8.38, 6.351], [3.836, 6.4, 8.319], [9.908, 4.815, 6.041], [5.872, 1.86, 5.897], [1.98, 8.686, 16.657], [5.21, 6.528, 7.468], [0.857, 8.536, 10.198], [1.449, 2.201, 12.885], [7.77, 8.082, 7.962], [5.419, 7.137, 10.734], [9.248, 6.981, 9.835], [9.162, 8.438, 5.714], [3.307, 0.58, 7.841], [7.952, 6.818, 8.906], [2.164, 10.121, 17.398], [0.826, 3.716, 12.415], [0.934, 4.253, 5.935], [2.966, 4.765, 11.5], [4.21, 3.451, 8.727], [8.222, 0.675, 9.347], [4.84, 3.198, 12.674], [0.738, 9.65, 9.001], [6.265, 10.098, 11.415], [0.987, 2.714, 5.314], [4.625, 3.187, 10.281], [1.383, 4.032, 7.464], [1.86, 5.415, 5.302], [4.829, 0.07, 7.59], [1.197, 3.305, 9.914], [8.365, 1.944, 10.297], [2.594, 0.757, 6.386], [7.766, 3.491, 6.382], [5.318, 3.786, 16.163], [0.278, 0.039, 5.506], [2.464, 6.873, 5.772], [5.563, 8.59, 11.457], [0.528, 1.597, 7.695], [10.484, 7.296, 10.808], [1.073, 1.298, 6.165], [3.292, 8.282, 15.823], [5.082, 10.479, 21.078], [9.835, 5.334, 20.432], [2.508, 8.664, 24.404], [1.038, 8.667, 23.01], [3.234, 4.621, 18.524], [9.008, 8.675, 22.803], [2.51, 1.662, 24.403], [5.884, 8.708, 20.254], [1.031, 1.479, 19.504], [6.723, 9.504, 18.513], [1.362, 10.416, 24.824], [3.223, 2.314, 16.936], [2.509, 5.16, 24.401], [10.426, 3.414, 23.288], [5.162, 6.876, 21.15], [7.763, 5.166, 24.388], [3.807, 6.913, 24.773], [5.172, 6.915, 23.298], [9.835, 1.566, 20.58], [3.806, 10.414, 24.779], [5.381, 1.823, 18.905], [9.664, 5.965, 18.489], [8.36, 8.587, 16.345], [9.009, 1.665, 22.806], [2.532, 5.074, 16.085], [1.041, 5.163, 23.005], [5.17, 10.414, 23.3], [6.435, 5.285, 20.613], [7.299, 1.01, 16.425], [10.344, 10.249, 21.189], [10.456, 5.918, 16.093], [3.755, 8.668, 22.818], [8.105, 4.377, 20.158], [7.545, 10.132, 20.928], [7.522, 7.266, 20.328], [1.238, 5.342, 19.807], [6.284, 8.666, 23.004], [5.173, 3.414, 23.297], [6.412, 1.414, 20.564], [10.414, 3.406, 21.173], [6.286, 1.663, 23.011], [10.254, 7.146, 21.19], [10.428, 6.915, 23.286], [8.949, 8.707, 20.66], [9.059, 6.918, 24.756], [6.616, 10.413, 24.822], [7.761, 8.666, 24.389], [9.012, 5.167, 22.803], [4.73, 3.499, 18.03], [1.362, 3.415, 24.824], [9.058, 10.418, 24.766], [3.758, 1.662, 22.817], [10.004, 0.865, 17.014], [3.486, 3.65, 15.252], [5.609, 3.384, 21.134], [7.764, 1.664, 24.394], [10.424, 10.418, 23.291], [3.806, 3.41, 24.773], [9.87, 7.521, 17.148], [1.26, 1.5, 17.566], [6.286, 5.166, 23.003], [6.617, 3.418, 24.819], [1.365, 6.912, 24.819], [5.947, 4.98, 18.696], [9.057, 3.416, 24.759], [8.312, 10.264, 17.518], [3.758, 5.161, 22.817], [1.297, 5.23, 17.753], [1.04, 1.666, 23.009], [6.618, 6.917, 24.817], [0.554, 3.41, 17.549], [9.613, 8.92, 18.746], [4.891, 0.095, 16.742], [4.458, 8.37, 18.93], [8.17, 2.604, 12.48], [3.932, 5.179, 13.919], [5.252, 6.937, 16.978], [8.388, 3.406, 17.246], [2.667, 3.417, 20.816], [1.536, 7.48, 17.748], [1.5, 6.533, 14.055], [8.239, 1.587, 19.398], [0.605, 8.634, 15.757], [2.697, 1.86, 11.822], [2.311, 8.158, 20.375], [0.176, 1.26, 12.962], [9.33, 9.614, 13.708]]}, "structure_after_r2SCAN": {"cell_angstrom": [10.5, 10.5, 30.0], "elements": "O O Si O Si O Si O O O O Si O Si O O Si O O O O O O Si O O O O Si O O O Si Si Si O O Si O O Si O Si O O Si Si O O Si O Si Si O Si Si O O O O O O O O O O O Si O O Si Si O O Hf Hf O O O Hf Hf O O O O Hf Hf O Hf O Hf Hf O O O O O O O Hf Hf O O O O O O O O O Hf Hf O O O Hf Hf O O Hf O Hf O O O O Hf O Hf Hf O Hf Hf O O O O O Hf O Hf O O O O Ra O Ra O Ra Ra Ra O Ra O O O Ra O Ra", "tags": "0000110011101101010100000011000010000101101100111010111101000110010010101112212211121221222121112122111121111221121212222122211122211222121212211111111111111111", "positions_angstrom": [[2.664, 7.051, 7.392], [5.564, 3.476, 7.864], [6.219, 0.589, 6.894], [2.446, 10.055, 8.804], [4.284, 4.789, 12.431], [7.227, 10.068, 10.071], [6.163, 3.412, 6.363], [1.375, 8.033, 5.359], [7.232, -0.096, 12.722], [6.695, 6.674, 9.908], [10.136, 7.658, 12.38], [8.824, 4.387, 7.181], [5.267, 5.934, 11.855], [4.31, 2.135, 11.49], [7.292, 1.156, 8.006], [0.758, 5.85, 10.858], [5.41, 6.345, 5.87], [4.095, 7.093, 9.762], [6.736, 7.254, 5.56], [9.799, 10.463, 9.305], [0.376, 8.959, 7.611], [8.032, 5.595, 7.861], [9.531, 3.603, 8.421], [0.558, 3.048, 8.443], [3.46, 4.846, 8.442], [6.916, 9.828, 6.159], [2.236, 2.456, 14.285], [5.158, 0.776, 11.388], [0.179, 8.973, 6.012], [4.008, 6.889, 5.176], [3.392, 2.081, 8.464], [5.607, 4.732, 5.546], [1.423, 4.417, 11.089], [7.649, 8.38, 6.351], [3.836, 6.4, 8.319], [9.908, 4.815, 6.041], [5.872, 1.86, 5.897], [2.197, 8.566, 16.76], [5.21, 6.528, 7.468], [0.861, 8.485, 10.168], [1.488, 2.163, 12.882], [7.77, 8.082, 7.962], [5.409, 7.138, 10.742], [9.23, 6.979, 9.856], [9.162, 8.438, 5.714], [3.307, 0.58, 7.841], [7.95, 6.819, 8.918], [2.448, 9.96, 17.562], [0.819, 3.66, 12.416], [0.934, 4.253, 5.935], [2.953, 4.766, 11.503], [4.21, 3.451, 8.727], [8.23, 0.673, 9.356], [4.852, 3.215, 12.668], [0.738, 9.627, 9.016], [6.339, 10.079, 11.435], [0.987, 2.714, 5.314], [4.627, 3.172, 10.268], [1.383, 4.032, 7.464], [1.86, 5.415, 5.302], [4.829, 0.07, 7.59], [1.201, 3.322, 9.905], [8.394, 1.947, 10.281], [2.594, 0.757, 6.386], [7.766, 3.491, 6.382], [5.44, 3.754, 16.075], [0.278, 0.039, 5.506], [2.464, 6.873, 5.772], [5.58, 8.592, 11.443], [0.528, 1.597, 7.695], [10.455, 7.306, 10.861], [1.073, 1.298, 6.165], [3.445, 8.228, 15.818], [5.718, 10.118, 21.279], [10.392, 5.099, 20.673], [3.115, 8.424, 24.564], [1.644, 8.427, 23.171], [3.651, 4.494, 18.468], [9.615, 8.435, 22.963], [3.117, 1.422, 24.564], [6.266, 8.383, 20.286], [1.262, 1.3, 19.539], [7.031, 9.928, 18.98], [1.969, 10.175, 24.985], [3.448, 2.145, 16.878], [3.116, 4.92, 24.562], [11.032, 3.173, 23.448], [5.771, 6.595, 21.284], [8.369, 4.926, 24.548], [4.414, 6.673, 24.934], [5.779, 6.674, 23.458], [10.117, 1.27, 20.768], [4.412, 10.173, 24.939], [5.391, 1.632, 19.064], [10.199, 5.844, 18.76], [8.541, 8.56, 16.725], [9.616, 1.424, 22.966], [2.646, 4.995, 16.131], [1.647, 4.923, 23.165], [5.776, 10.174, 23.461], [6.778, 4.892, 20.633], [7.564, 0.935, 16.56], [11.037, 10.051, 21.364], [10.336, 5.848, 16.226], [4.361, 8.428, 22.978], [8.581, 4.338, 20.319], [8.469, 10.335, 21.121], [8.015, 7.398, 20.24], [1.752, 5.005, 19.996], [6.891, 8.425, 23.165], [5.78, 3.173, 23.458], [6.833, 1.039, 20.372], [10.842, 3.108, 21.346], [6.893, 1.422, 23.172], [10.793, 6.958, 21.337], [11.034, 6.674, 23.447], [9.494, 8.592, 20.829], [9.666, 6.678, 24.916], [7.223, 10.172, 24.983], [8.368, 8.426, 24.55], [9.619, 4.926, 22.963], [5.014, 3.248, 17.96], [1.969, 3.174, 24.985], [9.664, 10.177, 24.926], [4.365, 1.421, 22.978], [10.326, 0.779, 16.908], [3.569, 3.558, 15.266], [6.097, 3.107, 21.244], [8.37, 1.423, 24.554], [11.031, 10.177, 23.451], [4.413, 3.17, 24.934], [10.104, 7.442, 17.373], [1.528, 1.377, 17.621], [6.893, 4.926, 23.164], [7.224, 3.178, 24.979], [1.971, 6.672, 24.979], [6.381, 4.591, 18.705], [9.664, 3.176, 24.919], [8.672, 10.376, 17.713], [4.365, 4.92, 22.978], [1.651, 5.11, 17.966], [1.647, 1.425, 23.169], [7.225, 6.676, 24.978], [0.901, 3.315, 17.638], [10.077, 8.95, 18.935], [5.169, -0.209, 16.914], [4.977, 8.081, 18.901], [8.247, 2.484, 12.548], [3.909, 5.162, 13.941], [5.086, 6.442, 16.78], [8.786, 3.593, 17.371], [3.123, 2.973, 20.918], [1.876, 7.324, 17.846], [1.402, 6.426, 14.146], [8.681, 1.567, 19.333], [0.771, 8.525, 15.958], [2.737, 1.832, 11.818], [2.623, 8.328, 20.422], [0.246, 1.184, 12.976], [9.425, 9.618, 14.091]]}, "run_times": ["melt and quench of 2 cells with the learned potential PET-MAD, 64 runs (160 atoms): 1,939 to 7,159 s each on 4 vCPUs (AMD EPYC, Intel Xeon).", "r²SCAN relaxation, 127 runs (160 atoms): 325 to 2,593 s each on 16 vCPUs (AMD EPYC, Intel Xeon).", "HSE06 single point, 4 runs (160 atoms): 514 to 801 s each on 16 vCPUs (AMD EPYC, Intel Xeon)."]}